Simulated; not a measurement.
{"formula": "Cs3MgSn2Cl9", "space_group": "P-3m1", "property": "electric field gradients and quadrupole couplings", "method": {"name": "r²SCAN+rVV10", "program": "dft", "known_error": "In our tests on 74 crystals, 83 quadrupole couplings of various elements lay typically 10% from the measured ones, and within 25% four times in five, though small ones can be far off."}, "notes": ["The gradients are for atoms at rest. Vzz is the tensor's principal value of largest size. A coupling is the size of eQVzz/h, for the isotope's tabulated quadrupole moment Q (Stone, IAEA, INDC(NDS)-0833, 2021). A site's number counts its element's sites in the structure's order.", "Spin–orbit coupling is left out, which can move the gradients at and beside Sn. In our tests it moved some heavy elements' by next to nothing, and Bi's in Bi₂Se₃ by over half.", "The remaining notes are on the crystal's structure and ground state.", "The gap of a halide in r²SCAN+rVV10 is typically 25 to 35% too narrow, by our tests."], "structure": {"cell": {"a": 7.585, "c": 9.258}, "sites": [["Cs", "1a", 0, 0, 0], ["Cs", "2d", "1/3", "2/3", 0.3389], ["Mg", "1b", 0, 0, 0.5], ["Sn", "2d", "1/3", "2/3", 0.8212], ["Cl", "3e", 0.5, 0, 0], ["Cl", "6i", 0.1549, 0.8451, 0.6559]], "relaxed_in": "r²SCAN+rVV10", "starting_structure": "a calculated one from the Alexandria database"}, "values": {"sites": {"Cs1": {"Vzz_1e21_V_per_m2": -1.65, "asymmetry": 0.0, "isotope": "133Cs", "quadrupole_coupling_size_MHz": 0.137, "highest_NQR_line_MHz": 0.029}, "Cs2": {"Vzz_1e21_V_per_m2": 0.82, "asymmetry": 0.0, "isotope": "133Cs", "quadrupole_coupling_size_MHz": 0.068, "highest_NQR_line_MHz": 0.015}, "Mg": {"Vzz_1e21_V_per_m2": -0.012, "asymmetry": 0.0, "isotope": "25Mg", "quadrupole_coupling_size_MHz": 0.058, "highest_NQR_line_MHz": 0.017}, "Sn": {"Vzz_1e21_V_per_m2": -0.41, "asymmetry": 0.0}, "Cl1": {"Vzz_1e21_V_per_m2": 10.5, "asymmetry": 0.01, "Vzz_axis": "towards a neighbouring Sn", "isotope": "35Cl", "quadrupole_coupling_size_MHz": 20.8, "highest_NQR_line_MHz": 10.4}, "Cl2": {"Vzz_1e21_V_per_m2": 8.09, "asymmetry": 0.0, "Vzz_axis": "towards a neighbouring Mg", "isotope": "35Cl", "quadrupole_coupling_size_MHz": 16.0, "highest_NQR_line_MHz": 7.99}}}, "ground_state": {"method": "r²SCAN+rVV10", "program": "dft", "energy_above_hull_meV_per_atom": 23, "magnetic_order": "none"}, "notes_on_the_results": {"notes": ["By Löwdin's projections, Cl1's p orbital along the axis of Vzz holds 1.67 electrons, and the two across it 1.89 each on average; Cl2's p orbital along the axis of Vzz holds 1.78 electrons, and the two across it 1.89 each on average. These counts move charge from anions to cations, so they compare only between sites with like neighbours, and to about 0.03 electron. In our tests such counts followed large changes of a gradient, but not always those of about 10%."]}, "run_times": {"this_property": ["r²SCAN+rVV10 single point with electric field gradients (15 atoms, 100 k-points): 28 s on 4 vCPUs (Intel Xeon).", "r²SCAN+rVV10 single point (15 atoms, 100 k-points): 39 s on 4 vCPUs (Intel Xeon).", "Together these used 4.5 vCPU-minutes."]}}